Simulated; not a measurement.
{"formula": "Tm6Cu16Al7", "space_group": "Fm-3m", "property": "dilute substitutional solute", "of": {"solute": "Pd"}, "method": {"name": "r²SCAN supercell, relaxed in a fixed cell and corrected for its strain", "program": "our DFT code", "known_error": "In pure non-magnetic metals, plain r²SCAN missed 22 measured heats of solution by 0.13 eV on average and up to 0.5, 32 changes of volume by 0.6 Å³ and up to 3.8, with transition metals' the worst, and 18 bindings with a vacancy by 0.07 eV and up to 0.2, and all three heats at saturation were 0.3 to 0.7 eV too high; no compound was checked."}, "notes": ["One atom of Pd took the place of one of Cu or Al or Tm in a supercell of 58 atoms that repeats every 8.6 Å, and the atoms were relaxed in the fixed cell. Each of five unlike sites was calculated.", "No site between the atoms was calculated. Each cell was relaxed again after the Pd had been pushed 0.3 Å off its place, so that no symmetry could hold it. That gained no more than 0.02 eV. A lower form may still have been missed. Zero-point motion and the entropy of vibrations are left out. The 4f electrons of Tm are held in the core, so their moments are left out, and their number can't change.", "An element's sites are numbered in the order in which the structure lists them.", "The remaining notes are on the crystal's structure and ground state.", "Tm is calculated as trivalent, with its 4f electrons held in the core, so their moment and levels are left out. Its PAW file is pslibrary's, regenerated with an added f projector that was set by agreement with VASP."], "values": {"replaces": "Cu", "site": ["Cu", "32f", 0.1218, 0.1218, 0.1218], "heat_of_solution_from_its_element_eV": -1.24, "chemical_potential_of_the_replaced_atom_for_that_heat_from_its_element_eV": -0.22, "heat_of_solution_at_saturation_eV": 0.08, "change_of_volume_Å3_per_solute_atom": 2.5}, "structure": {"cell": {"a": 12.138}, "sites": [["Tm", "24e", 0.2878, 0, 0], ["Cu", "32f", 0.1218, 0.1218, 0.1218], ["Cu", "32f", 0.3269, 0.3269, 0.3269], ["Al", "4a", 0, 0, 0], ["Al", "24d", 0, 0.25, 0.25]], "relaxed_in": "r²SCAN", "starting_structure": "a calculated one from the Materials Project"}, "ground_state": {"method": "r²SCAN", "program": "our DFT code", "energy_above_hull_meV_per_atom": 0, "magnetic_order_without_4f_moments": "none"}, "notes_on_the_results": {"notes": ["Its heat of solution on Cu1 is −1.24 eV, counted from fcc Pd (space group Fm-3m, ferromagnetic in r²SCAN, unlike the real metal; the moments lower that metal by about 10 meV per Pd atom), so dissolving it gives off heat. That is for the growth of the host that favours the solute most, with a chemical potential, counted from the element at 0 K, of −0.22 eV for Cu, in equilibrium with solid TmCuAl from the Materials Project and solid TmCu₃Al₂ (structure by analogy). The heat would be −1.17 eV on Cu2, −0.74 eV on Al2, 0.03 eV on Al1 and 0.24 eV on Tm, in the growth that favours each. So those differences needn't be site preferences. The Pd prefers the site of Cu1 to that of Al2 by 0.72 eV where the host is grown poorest in Cu, the site of Cu1 to that of Al2 by 0.45 eV where it is poorest in Al, and the site of Cu1 to that of Al2 by 0.56 eV where it is poorest in Tm. At saturation the heat on Cu1 is 0.08 eV, with chemical potentials, counted from the elements at 0 K, of −1.21 eV for Pd and −0.10 eV for Cu, in equilibrium with solid Tm₂Cu₇Al₃ (structure by analogy), solid TmCu₄Al (structure by analogy) and solid TmPdAl from the Materials Project. That heat depends on how stable solid Tm₂Cu₇Al₃ and solid TmCu₄Al really are, for which only a predicted structure was used. The higher the heat at saturation, the less dissolves.", "With the Pd on Cu1, relaxing moves the nearest atoms: 4 Al by 0.02 Å outwards on average; 6 Cu by 0.01 Å outwards; 3 Tm by 0.02 Å outwards. The Pd ends 0.06 Å off the site, and as nearest neighbours has 4 Al at 2.55 to 2.68 Å, 6 Cu at 2.71 to 2.93 Å and 3 Tm at 2.91 Å. By the cell's stress and the host's bulk modulus, each atom of Pd would swell the crystal by 2.5 Å³, or 16% of a mean atom's volume. The Pd has next to no moment.", "On Cu2 the Pd would change the volume by +3.5 Å³, and has 3 Al at 2.50 Å, 6 Cu at 2.72 to 2.75 Å and 3 Tm at 2.94 Å. On Al2 it would change the volume by +1.3 Å³, and has 8 Cu at 2.54 to 2.74 Å and 4 Tm at 2.96 Å. On Al1 it would change the volume by +1.5 Å³, and has 8 Cu at 2.59 Å. On Tm it would change the volume by −12.3 Å³, and has 8 Cu at 2.93 to 3.14 Å, 4 Al at 3.03 Å and 4 Tm at 3.32 Å."]}, "run_times": {"this_property": ["Choice of a supercell: 1 s on 16 vCPUs (AMD EPYC).", "Our DFT code, r²SCAN single point, 13 runs: from 23 s (58 atoms, 25 k-points, spin-polarised) to 26 min (58 atoms, 200 k-points, spin-polarised) on 16 vCPUs, summing to 56 min.", "Our DFT code, r²SCAN relaxation in a fixed cell, 16 runs (58 atoms, 25 k-points): from 21 s (3 steps) to 8.5 min (spin-polarised, 5 steps) on 16 vCPUs (Intel Xeon), summing to 39 min.", "Together these used 25 vCPU-hours.", "Its runs, timed or not, include those on the perfect crystal, but not any shared ones behind its elements' energies and its competing phases."]}}